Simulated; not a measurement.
{"formula": "LaBi2IO8", "space_group": "Cmmm", "property": "refractive index and optical absorption", "method": {"name": "r²SCAN by independent particles, moved to HSE06's gap, without excitons, local fields, phonons or spin–orbit coupling", "program": "dft", "known_error": "In our tests on 54 crystals with direct gaps over 1.2 eV, it missed the refractive index measured below the gap by 3% on average, while Abbe numbers were about a quarter too high, and absorption near the edge was often only half the measured."}, "notes": ["If p, d or f levels of Bi and I form a band edge, spin–orbit coupling mixes them, which can brighten a weak or forbidden transition, though not one that parity forbids, and can shrink the spread between polarisations. r²SCAN misplaces the f levels of La, so the transitions from or to them are unreliable.", "The onsets share the error of HSE06's gap. In our tests on 150 semiconductors to which it gave 1 to 4 eV, HSE06 missed the measured gap by 0.3 eV on average, and was up to about 1 eV too narrow in ionic ones.", "Coordinates of k are in the reciprocal axes of the conventional cell.", "The remaining notes are on the crystal's structure and ground state.", "The gap in r²SCAN is typically 20 to 30% too narrow, by our tests."], "caution": "Some of these results are doubtful; see the notes after them.", "structure": {"cell": {"a": 7.324, "b": 7.464, "c": 6.968}, "sites": [["La", "2a", 0, 0, 0], ["Bi", "4l", 0, 0.5, 0.2534], ["I", "2d", 0, 0, 0.5], ["O", "4i", 0, 0.32, 0], ["O", "4j", 0, 0.248, 0.5], ["O", "8o", 0.1774, 0, 0.2974]], "relaxed_in": "r²SCAN", "starting_structure": "a calculated one from the Alexandria database"}, "values": {"refractive_index_at_long_wavelengths": 2.19, "electronic_permittivity": 4.81, "refractive_index_at_589_nm": 2.32, "refractive_index_at_589_nm_by_polarisation": {"along a": 2.24, "along b": 2.29, "along c": 2.41}, "birefringence_at_long_wavelengths": 0.12, "birefringence_at_589_nm": 0.168, "abbe_number": null, "onset_of_direct_absorption_at_1_per_μm_eV": 2.64, "onset_above_band_gap_eV": 0.52, "onset_of_direct_absorption_at_10_per_μm_eV": 3.55, "direct_absorption_at_589_nm_per_μm": 0, "efficiency_of_an_ideal_solar_cell_0.5_μm_thick_by_direct_absorption_percent": 8.2}, "ground_state": {"method": "r²SCAN", "program": "dft", "energy_above_hull_meV_per_atom": 85, "magnetic_order": "none"}, "notes_on_the_results": {"notes": ["Every transition is moved up by 0.71 eV, which makes the least direct gap 2.44 eV, as in HSE06. The band gap in HSE06 is 2.12 eV, and without phonons nothing is absorbed between the two.", "The transition across r²SCAN's least direct gap, at the zone-boundary point k = (0.5, 0.5, 0), is forbidden or nearly so: its Kane energy 2|p|²/m is under 0.01 eV. The first transition at that point whose mean Kane energy is 1 eV or more lies 1.20 eV higher.", "Some polarisation reaches 1 per μm at 2.58 eV, and at 2.89 eV all of them do, a spread of 0.31 eV. By axis, it is first reached at 2.89 eV along a, 2.81 eV along b and 2.58 eV along c.", "Up to 9 eV, the mean ε₂, smoothed by 0.1 eV, has 5 peaks, of which the lowest in energy and the most prominent are 1.1 at 3.0 eV, 2.7 at 3.7 eV, 4.0 at 4.8 eV and 6.7 at 7.1 eV.", "The mean index rises by 0.1623 from 656 to 486 nm, for an Abbe number of 8.1, which doesn't count, since the crystal absorbs at or near those wavelengths.", "Sunlight (AM1.5G) offers 12.0 mA/cm² above the band gap of 2.12 eV, of which a film 500 nm thick on a mirror, with no reflection at its front, absorbs 5.0 by direct transitions. With only the radiative loss of a perfect absorber with that gap, a film's efficiency would be 8.2%. With so indirect a gap a real film also absorbs with a phonon's help, as silicon does, and could be far more efficient.", "Spin–orbit coupling, which is left out, narrows the least direct gap by 0.16 eV, and may move the onsets by as much."]}, "run_times": {"this_property": ["HSE06 single point with band energies (12 atoms, 72 k-points, bands at 2 k-points): 26 s on 16 vCPUs (Intel Xeon).", "r²SCAN single point with independent-particle optics (12 atoms, 96 k-points, 48-point k-mesh for the optics, 105 bands, k·p interpolation between the k-points): 79 s on 4 vCPUs (Intel Xeon).", "r²SCAN single point with independent-particle optics (12 atoms, 96 k-points, 1 k-point for the optics, 31 empty bands): 27 s on 4 vCPUs (Intel Xeon).", "Together these used 14 vCPU-minutes."]}}